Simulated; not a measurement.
{"material": "amorphous In₉₅Ga₅ oxide", "family": "amorphous oxide semiconductors", "design": {"base": "In", "second": "Ga", "second_percent": 5, "third": null, "third_percent": 0, "fourth": null, "fourth_percent": 0}, "nominal_atomic_percent": {"Ga": 2.0, "In": 38.0, "O": 60.0}, "method": "The learned potential PET-MAD-S 1.6 cooled 6 melts of about 100 atoms (starting temperature 3300 to 3600 K) at 72 to 240 K/ps, with its pressure corrected to DFT's, to 45% of their starting temperature, and then to 300 K in a few ps. r²SCAN+rVV10 then relaxed each glass's atoms and volume at 0 K. Springs kept the hot anions from pairing. So fast a quench leaves more disorder than a real glass has, and the composition may really crystallise or unmix. VASP then calculated the cells in r²SCAN+rVV10 at one k-point, without spin. A cell counts as relaxed if no force is over 0.15 eV/Å. A learned potential proposes how the ions follow a strain or a field, and directions in which it slides are pinned. That can leave one cell's modulus a fifth too high. The moduli are Voigt's averages, an upper bound. Neighbours are counted within 1.32 times the cation's usual distance to its three nearest anions, and their means are over the cations. The mean bond length averages each kind of bond's median. The formation energy is from the elements' crystals and molecules, whose runs had their own cutoff and k-meshes, with no correction. The electrons' responses are plain r²SCAN's. ε∞ is from our DFT code, by perturbation theory on a 3×3×3 mesh, with the cells as VASP had relaxed them. The ions' part of κ is VASP's, with Born charges from a finite field at one k-point. The spectrum is VASP's, of independent electrons on a 3×3×3 mesh, with the empty bands raised by HSE06's shift. Tauc's line is fitted where α is 30,000 to 200,000 per cm, and no gap is given where it ends well below the cells' lowest transitions. The index is at 633 nm, from our DFT code's ε∞, with that spectrum's dispersion.", "check_against_measurements": {"summary": "Against measurements on dense films and bulk glasses of oxides and oxynitrides, this method's mean error, and its root-mean-square error in a change, were: density 1% low and 5% (45 cases); Young's modulus 18% low and 21% (29 cases); index 1% high and 3% (34 cases); dielectric constant κ 3% low and 37% (76 cases); Tauc gap 13% low and 23% (31 cases, and 1 with no value). Over amorphous materials of all sorts, they were 1% high and 2% for 50 bond lengths, and 1% high and 13% for 53 coordination numbers. No formation energy or thermal conductivity was compared. Those cases had ε∞ from VASP's finite field at one k-point, so the index and κ with our DFT code's ε∞ haven't been compared with measurements.", "properties": {"density": {"bar": "met", "least_change_taken_as_resolved": "12%"}, "Young's modulus": {"bar": "missed, with an error in a change of 21% (23% among films), against a bar of 11% and 64% for predicting no change", "least_change_taken_as_resolved": "26%"}, "refractive index": {"bar": "missed, with an error in a change of 4.1% among films, against a bar of 3.5% and 19% for predicting no change", "least_change_taken_as_resolved": "7%"}, "dielectric constant κ": {"bar": "missed, with an error in a change of 37% (45% among films), against a bar of 15% and 90% for predicting no change", "least_change_taken_as_resolved": "57%"}, "mean bond length": {"bar": "missed, with an error in a change of 2.7% among films, against a bar of 2% and 22% for predicting no change", "least_change_taken_as_resolved": "4%"}, "mean coordination number": {"bar": "missed, with an error in a change of 13% (15% among films), against a bar of 10% and 69% for predicting no change", "least_change_taken_as_resolved": "17%"}}}, "density_g_per_cm3": {"mean": 6.728, "standard_error": 0.016, "cells": 6}, "youngs_modulus_gpa": {"mean": 103.378, "standard_error": 3.033, "cells": 6}, "refractive_index": {"mean": 2.204, "standard_error": 0.009, "cells": 4}, "static_dielectric_constant": {"mean": 15.849, "standard_error": 0.188, "cells": 4}, "mean_coordination": {"mean": 5.5, "standard_error": 0.036, "cells": 6}, "mean_bond_length_angstrom": {"mean": 2.147, "standard_error": 0.002, "cells": 6}, "formation_energy_ev_per_atom": {"mean": -1.776, "standard_error": 0.004, "cells": 6}, "reuss_lower_bound_on_youngs_modulus_gpa": 93.662, "neighbours": {"Ga": {"O": {"number": 4.083, "median_distance_angstrom": 1.858}}, "In": {"O": {"number": 5.575, "median_distance_angstrom": 2.159}}, "O": {"Ga": {"number": 0.136, "median_distance_angstrom": 1.858}, "In": {"number": 3.531, "median_distance_angstrom": 2.159}}}, "notes_on_the_results": {"remarks": ["3 of the 6 melts showed Bragg peaks at first, and ended amorphous only when cooled again, faster.", "HSE06's highest filled and lowest empty levels at Γ, which may be a defect's, lie 2.21, 2.20, 1.91, 1.98 eV apart in the cells. It puts the six levels on each side of the gap 1.06 eV further apart, on average, than r²SCAN does.", "No Tauc gap is given, since the fitted line ends below the cells' lowest transitions.", "The cells' own indices are 2.200, 2.183, 2.226, 2.209, and those cells' mean density is 6.719 g/cm³.", "These cells' mean spectrum absorbs at the index's wavelength (α is about 2,000 cm⁻¹), so that figure is the real part."]}, "run_times": ["melt and quench on the learned potential PET-MAD-S 1.6, 6 runs (100 atoms): 2,863 to 5,903 s each on 16 vCPUs (AMD EPYC, Intel Xeon).", "r²SCAN response to a field in our DFT code, 4 runs (100 atoms): 28 to 34 s each on one H100."]}